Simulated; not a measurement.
{"subject": "Segregation of N as an interstitial to the Σ5 (310)[001] symmetric tilt boundary of RhAl (CsCl type)", "series": ["Guests as interstitials at the Σ5 (310)[001] symmetric tilt boundary of RhAl (CsCl type), in which the guest changes", "N as an interstitial at the grain boundaries of RhAl (CsCl type), in which the boundary changes"], "method": "Plane-wave PAW r²SCAN, at a cutoff of 510 eV, with no spin–orbit coupling, zero-point energy or entropy. The periodic cell has 156 sites and one guest for every 0.84 nm² of the boundary, 8.9 Å from its images. Its size is fixed, and its second boundary, whose atoms are held, is 12.7 Å away. The learned potential PET-MAD proposed forms at the boundary from 66 starts. r²SCAN relaxed 6 of those forms, mostly the likeliest to be lowest. The perfect crystal, in a cell of 128 sites, was searched likewise. Throughout, the perfect crystal included, the guest is an added atom. It may prefer another sort of site, which isn't compared here. A guest beside a vacancy wasn't tried, and a large one may lie lower there. Relaxations ran to 0.015 eV/Å, looser than the program's default, on 5 k-points with a Gaussian smearing of 0.25 eV. Each energy is a single point on 27 k-points, at a smearing of 0.15 eV, with a search for lower electronic states, extrapolated to no smearing. In those the program solves a few k-points and interpolates to the rest, which isn't its default, and the search's trials take a coarser mesh. The other cells' meshes are about as dense. The other methods are such single points on r²SCAN's lowest structures, scaled to their own volume of RhAl: PBEsol (480 eV, lengths × 0.9977) and RPBE (480 eV, lengths × 1.0142). Neighbours are an element's atoms up to 1.25 times as far as its nearest. A Bader charge is left out where the program warned that the basins are ill-defined. A segregation energy is a form's energy less that of the guest's lowest form in the perfect crystal, so a negative one means that the boundary binds it. Whether the guest would dissolve or precipitate isn't tested.", "known_errors": "In our tests on 6 cases in conducting compounds, twice the area moved the lowest segregation energy by 0.03 eV on average (3% of the mean size, and at most 0.05 eV), and the change in the work of separation by 0.02 eV on average (2% of the mean size, and at most 0.03 eV). Harder searches on other potentials found a form over 0.05 eV lower, in the bulk or at the boundary, in 1 of 20 random cases, and on the faces in 1 of 20. The wider cells were of NiAl, RuAl and TiN, the searches were in those, ZrN and TaN, and neither had a silicide or an antisite. An added guest in a conducting compound has many forms. ", "lab_check": "Too few measurements could be compared to pass or fail our segregation energies in conducting compounds. Against the only one, a loosely measured free energy in NiAl, r²SCAN bound the guest too strongly, by 438% of the measured size.", "clean_boundary": {"method": "r²SCAN", "crystal": "CsCl type", "sigma": 5, "disorientation_deg": 36.87, "energy_J_m2": 1.503, "excess_volume_A": 0.47, "work_of_separation_J_m2": 3.5, "roomiest_hole_radius_A": 2.24, "roomiest_hole_radius_in_the_bulk_A": 1.67, "repeat_in_coincidence_cells": 1, "found_by": "A search of 1,000 trials on interatomic potentials, ranked by the learned PET-MAD, varied the grains' slide, the boundary's number of atoms and its repeat, at the crystal's composition. r²SCAN relaxed the lowest candidates, and this is the lowest of those that ended soundly, or the simplest that ties with it."}, "in_the_perfect_crystal": [{"form": "interstitial", "r²SCAN": {"nearest_site_of_the_clean_cell_A": 1.49, "guest_to_neighbours_A": {"Al": [1.78, 1.78], "Rh": [2.2, 2.2, 2.2, 2.2]}, "guest_Voronoi_volume_A3": 8.6, "largest_move_of_the_host_A": 0.29, "guest_Bader_charge_e": -1.81}}, {"form": "interstitial", "r²SCAN": {"nearest_site_of_the_clean_cell_A": 1.49, "guest_to_neighbours_A": {"Rh": [1.96, 1.96], "Al": [1.99, 1.99, 2.0, 2.0]}, "guest_Voronoi_volume_A3": 7.8, "largest_move_of_the_host_A": 0.47, "guest_Bader_charge_e": -2.17, "above_the_lowest_eV": 0.17}}], "at_the_boundary": [{"form": "interstitial, 0.6 Å from the plane", "such_places_per_nm2": 7.13, "r²SCAN": {"nearest_site_of_the_clean_cell_A": 1.57, "guest_to_neighbours_A": {"Al": [1.82, 1.83, 2.04], "Rh": [2.21, 2.21]}, "guest_Voronoi_volume_A3": 10.6, "largest_move_of_the_host_A": 0.28, "guest_Bader_charge_e": -2.02, "segregation_energy_eV": -2.75}}, {"form": "interstitial, on the plane", "such_places_per_nm2": 3.56, "r²SCAN": {"nearest_site_of_the_clean_cell_A": 1.72, "guest_to_neighbours_A": {"Al": [1.93, 1.93, 1.93, 1.93], "Rh": [2.2]}, "guest_Voronoi_volume_A3": 9.4, "largest_move_of_the_host_A": 0.47, "guest_Bader_charge_e": -2.32, "segregation_energy_eV": -2.57}}, {"form": "interstitial, on the plane", "such_places_per_nm2": 7.13, "r²SCAN": {"nearest_site_of_the_clean_cell_A": 1.56, "guest_to_neighbours_A": {"Al": [1.83, 1.92, 1.92], "Rh": [2.38, 2.41]}, "guest_Voronoi_volume_A3": 10.9, "largest_move_of_the_host_A": 0.27, "segregation_energy_eV": -2.51}}, {"form": "interstitial, on the plane", "such_places_per_nm2": 3.56, "r²SCAN": {"nearest_site_of_the_clean_cell_A": 1.5, "guest_to_neighbours_A": {"Al": [1.81, 1.81], "Rh": [2.14, 2.14, 2.44, 2.44]}, "guest_Voronoi_volume_A3": 9.9, "largest_move_of_the_host_A": 0.31, "guest_Bader_charge_e": -1.79, "segregation_energy_eV": -2.12}}, {"form": "interstitial, 1.5 Å from the plane", "such_places_per_nm2": 7.13, "r²SCAN": {"nearest_site_of_the_clean_cell_A": 1.57, "guest_to_neighbours_A": {"Al": [1.82, 1.82], "Rh": [2.06, 2.22, 2.27]}, "guest_Voronoi_volume_A3": 9.9, "largest_move_of_the_host_A": 0.35, "guest_Bader_charge_e": -1.77, "segregation_energy_eV": -1.81}}, {"form": "interstitial, on the plane", "such_places_per_nm2": 3.56, "r²SCAN": {"nearest_site_of_the_clean_cell_A": 1.37, "guest_to_neighbours_A": {"Al": [1.82], "Rh": [2.06, 2.06, 2.06, 2.06]}, "guest_Voronoi_volume_A3": 10.0, "largest_move_of_the_host_A": 0.45, "guest_Bader_charge_e": -1.32, "segregation_energy_eV": -1.65}}], "lowest_form": {"segregation_energy_eV": {"r²SCAN": -2.75, "PBEsol": -2.61, "RPBE": -2.44}, "agreement": "The methods agree on the sign. In r²SCAN, PBEsol and RPBE the boundary binds the guest. They span 0.31 eV, or 11% of the largest."}, "cohesion": {"method": "The cell is parted at a weak cut, though not the weakest, by 13 Å of vacuum, with a dipole correction, and relaxed. The change in the work of separation is the guest's energy on the faces less that in its lowest form at the boundary (Rice and Wang's measure), so a positive one strengthens it and a negative one embrittles it. This is ideal brittle parting, with no plasticity, and it matters only as far as the guest gathers there. r²SCAN relaxed 5 of the potential's forms on the faces.", "lab_check": "Too few measurements could be compared to pass or fail our changes to cohesion in conducting compounds. r²SCAN had the right sign for 0 of 2 guests that mechanical tests find to strengthen NiAl's boundaries, or for 2 of 2 with the guest left where the cut finds it. No other compound was checked.", "with_the_guest_in_its_lowest_form_on_or_just_under_either_face": {"form": "added, 0.5 Å beyond the outermost plane of a face that ends in Al", "r²SCAN": {"guest_to_neighbours_A": {"Al": [1.77, 1.77], "Rh": [2.3, 2.35]}, "largest_move_of_the_host_A": 0.26, "guest_Bader_charge_e": -1.89, "change_in_work_function_eV": 0.04, "segregation_energy_eV": -3.15}, "change_in_work_of_separation_eV_per_guest": {"r²SCAN": -0.4, "PBEsol": -0.3, "RPBE": -0.46}, "at_this_coverage": {"r²SCAN": {"J_m2": -0.08, "percent_of_the_clean_work": -2.2}}, "agreement": "The methods agree on the sign. In r²SCAN, PBEsol and RPBE it lowers the work of this parting, which may not be the easiest. They span 0.16 eV, or 35% of the largest."}, "with_the_guest_left_where_that_cut_finds_it": {"form": "added, 2.0 Å beneath the outermost plane of a face that ends in Rh, though open to the vacuum", "r²SCAN": {"guest_to_neighbours_A": {"Al": [1.76, 1.76], "Rh": [2.18, 2.18]}, "largest_move_of_the_host_A": 0.38, "guest_Bader_charge_e": -1.81, "change_in_work_function_eV": 0.02, "segregation_energy_eV": -2.23}, "change_in_work_of_separation_eV_per_guest": {"r²SCAN": 0.53, "PBEsol": 0.53, "RPBE": 0.35}, "at_this_coverage": {"r²SCAN": {"J_m2": 0.1, "percent_of_the_clean_work": 2.9}}, "agreement": "The methods agree on the sign. In r²SCAN, PBEsol and RPBE it raises the work of this parting, which isn't the easiest. They span 0.18 eV, or 34% of the largest."}}, "structure": {"about": "The lowest form at the boundary, relaxed in r²SCAN, in Å, from the guest outwards. The boundary is normal to z.", "cell": [[8.936, 0.0, 0.0], [0.0, 9.419, 0.0], [0.0, 0.0, 25.427]], "atoms": "N 0.00 0.00 0.00; Al 0.00 1.63 0.80; Al 0.00 -1.68 -0.72; Al 0.00 1.16 -1.68; Rh -1.47 -0.47 1.58; Rh 1.47 -0.47 1.58; Rh -1.54 -0.59 -2.72; Rh 1.54 -0.59 -2.72; Al -2.97 1.43 0.77; Al 2.97 1.43 0.77; Al -2.99 -1.50 -0.58; Al 2.99 -1.50 -0.58; Al 0.00 0.46 3.46; Al 0.00 -2.42 2.52; Rh -1.51 3.16 -0.57; Rh 1.51 3.16 -0.57; Rh -1.50 -3.26 0.74; Rh 1.50 -3.26 0.74; Al 2.97 1.32 -1.83; Al -2.97 1.32 -1.83; Rh -1.50 2.40 2.55; Rh 1.50 2.40 2.54; Rh 1.51 -3.36 -1.87; Rh -1.51 -3.36 -1.87; Al 0.00 -2.47 -3.62; Rh -1.47 2.27 -3.58; Rh 1.47 2.27 -3.58; Al 0.00 4.28 1.40; Al 0.00 0.34 -4.52; Al -2.98 -2.37 2.50; Al 2.98 -2.37 2.50; Al -2.98 0.43 3.42; Al 2.99 0.43 3.42; Rh -4.47 -0.47 1.51; Al 0.00 4.14 -2.50; Rh 1.50 -1.44 4.40; Rh -1.50 -1.44 4.40; Rh 4.47 -0.57 -2.64; Al 2.99 -2.48 -3.63; Al -3.00 -2.48 -3.63; Al -2.98 4.24 1.38; Al 2.98 4.24 1.38; Al 2.99 0.35 -4.54; Al -2.99 0.35 -4.54; Rh 4.47 3.09 -0.56; Al 0.00 3.29 4.42; Rh -4.47 -3.26 0.74; Rh -4.47 2.38 2.52; Al 2.98 4.15 -2.53; Al -2.98 4.15 -2.53; Rh -1.49 1.37 5.33; Rh 1.49 1.37 5.33; Rh -1.49 -4.28 3.48; Rh 1.50 -4.28 3.48; Rh 4.47 -3.36 -1.85; Rh -1.49 -1.54 -5.53; Rh 1.49 -1.54 -5.53; Rh 4.47 2.28 -3.60; Al -2.99 3.28 4.42; Al 2.99 3.28 4.42; Al 0.00 -3.35 5.32; Al 0.00 -0.52 6.29; Al 0.00 3.19 -5.49; Rh -4.47 -1.45 4.41; Rh 1.49 -4.38 -4.58; Rh -1.49 -4.38 -4.58; Rh 1.49 1.30 -6.41; Rh -1.49 1.30 -6.41; Al -2.98 -3.35 5.33; Al 2.98 -3.35 5.33; Al 2.98 -0.52 6.29; Al -2.98 -0.52 6.29; Al 2.97 3.19 -5.48; Al -2.97 3.19 -5.48; Rh -4.47 1.37 5.32; Rh -4.47 -4.28 3.47; Rh 4.47 -1.53 -5.52; Al 0.00 -3.43 -6.44; Al 0.00 -0.59 -7.40; Al 0.00 2.26 7.22; Rh 1.49 4.18 6.31; Rh -1.49 4.18 6.31; Rh 1.49 -2.42 7.20; Rh -1.49 -2.42 7.20; Rh 4.47 -4.38 -4.59; Al 2.98 -3.43 -6.44; Al -2.98 -3.43 -6.44; Rh 4.47 1.30 -6.41; Al 2.98 -0.58 -7.40; Al -2.98 -0.58 -7.40; Al -2.98 2.26 7.22; Al 2.98 2.26 7.22; Rh 1.49 0.40 8.15; Rh -1.49 0.40 8.15; Rh 1.49 4.11 -7.41; Rh -1.49 4.11 -7.41; Al 0.00 2.21 -8.32; Rh 4.47 4.18 6.31; Rh -1.49 -2.48 -8.32; Rh 1.49 -2.48 -8.32; Rh 4.47 -2.43 7.21; Al 2.98 2.21 -8.32; Al -2.98 2.21 -8.32; Al 0.00 -1.51 9.10; Al 0.00 -4.31 8.20; Rh 4.47 0.40 8.15; Rh -1.49 0.36 -9.24; Rh 1.49 0.36 -9.24; Rh 4.47 4.11 -7.40; Al -2.98 -1.51 9.11; Al 2.98 -1.51 9.11; Al 2.98 -4.31 8.20; Al -2.98 -4.31 8.20; Rh -1.49 3.15 9.11; Rh 1.49 3.15 9.11; Rh 4.47 -2.48 -8.32; Al 0.00 -4.35 -9.30; Rh 4.47 0.36 -9.24; Al 0.00 1.27 10.23; Al 0.00 -1.54 -10.21; Rh 4.47 3.15 9.11; Al -2.98 -4.35 -9.29; Al 2.98 -4.35 -9.29; Al 2.98 1.27 10.23; Al -2.98 1.27 10.23; Al 2.98 -1.54 -10.21; Al -2.98 -1.54 -10.21; Rh -1.49 -3.42 10.08; Rh 1.49 -3.42 10.08; Rh -1.49 3.12 -10.21; Rh 1.49 3.12 -10.21; Rh 1.49 -0.65 10.87; Rh -1.49 -0.65 10.87; Al 0.00 1.27 -11.32; Rh 4.47 -3.42 10.09; Rh 4.47 3.12 -10.21; Al 0.00 4.10 10.86; Rh -4.47 -0.65 10.87; Al 2.98 1.27 -11.32; Al -2.98 1.27 -11.32; Rh -1.49 -3.43 -11.19; Rh 1.49 -3.43 -11.19; Al 2.98 4.10 10.86; Al -2.98 4.10 10.86; Rh 1.49 -0.65 -11.97; Rh -1.49 -0.65 -11.97; Al 0.00 -2.47 12.16; Rh 1.49 2.39 12.16; Rh -1.49 2.39 12.16; Rh 4.47 -3.43 -11.19; Al 0.00 4.10 -11.96; Al 2.98 -2.47 12.16; Al -2.98 -2.47 12.16; Rh -4.47 -0.65 -11.97; Al 2.98 4.10 -11.96; Al -2.98 4.10 -11.96; Rh -4.47 2.39 12.16"}, "run_times": ["relaxations with the learned potential PET-MAD, which propose the guest's sites, 3 runs (128 to 156 atoms): 101 to 191 s each on 16 vCPUs (AMD EPYC, Intel Xeon).", "r²SCAN relaxation, 16 runs (128 to 157 atoms): 116 to 763 s each on 8 vCPUs (AMD EPYC, Intel Xeon).", "r²SCAN single point, with a search for lower electronic states, in the DFT code, 7 runs (128 to 157 atoms): 575 to 999 s each on 16 vCPUs (AMD EPYC, Intel Xeon).", "r²SCAN single point, with a search for lower electronic states, in the DFT code, 7 runs (129 to 157 atoms): 34 to 87 s each on one H200.", "PBEsol stresses of the perfect crystal, for its lattice, in the DFT code (2 atoms): 10 s on 16 vCPUs (AMD EPYC).", "PBEsol single point, with a search for lower electronic states, in the DFT code, 7 runs (128 to 157 atoms): 19 to 50 s each on one H200.", "RPBE stresses of the perfect crystal, for its lattice, in the DFT code (2 atoms): 8 s on 16 vCPUs (AMD EPYC).", "RPBE single point, with a search for lower electronic states, in the DFT code, 7 runs (128 to 157 atoms): 23 to 56 s each on one H200.", "r²SCAN relaxation, 7 runs (156 to 157 atoms): 15 to 21 s each on one H200.", "r²SCAN relaxation (157 atoms): 376 s on 16 vCPUs (Intel Xeon)."]}